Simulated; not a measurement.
{"formula": "Ba2MnHfO6", "space_group": "Fm-3m", "property": "orbital make-up of the electronic states", "method": {"name": "r²SCAN+U (U = 1.7 eV on Mn), with Löwdin's projections of the states", "program": "our DFT code", "known_error": "In our tests on eleven compounds of Cr to Ni, VASP's U, which acts on other orbitals than our DFT code's, gave the d states 1 to 9 points more of the valence edge, in one made the lowest empty state another band's, and moved the d states' centre up by up to 0.4 eV and the anion's p down by up to 0.6 in the five where those were compared, while another choice of orbitals often changes a share by 10 to 60% of itself."}, "notes": ["Our DFT code projects the states on free atoms' orbitals, made orthogonal by Löwdin's method, and our own script averages over energy, so counts and shares are approximate.", "A shell's centre is the mean energy of the middle 80% of its filled states, over all its element's atoms, and its marks are the means around their 10% and 90% points. Its count includes its share of the bonds, so a formally empty shell has one too.", "What a shell has below the lowest energy that is counted, as in the 2s bands of N, O and F, is left out, so its count can be short.", "Energies are from the valence-band top, and states are counted down to −12 eV, or −17 for Ba 5p. A shell may have gaps between its marks, so its centre is a mean and needn't be a level. Weight in a distant band can pull a mark far out, and the centre too.", "The U lowers the filled states of the shell that it acts on and raises the empty ones, so these figures depend on its size.", "The shares of the highest filled and the lowest empty state are means over any states that are degenerate with them. Those within 0.3 eV can differ, since a flatter band nearby can outweigh that state.", "The rest of the states lies in shells that aren't named, such as most elements' outer s, or in no orbital, as between the atoms. Most metals' empty p shells aren't projected on, so their neighbours' counts and shares take in part of that weight.", "The empty d shell of Ba is projected on for the shares, and not for the counts.", "The d shell of Ba is wide enough to take in part of the neighbours' states, so its weight in the filled states can be too high.", "These states are calculated without spin–orbit coupling, which would split Ba 5p and Hf 5d.", "The remaining notes are on the crystal's structure and ground state.", "In our tests on oxides, the gap in r²SCAN with a U missed measured ones by 0.5 eV on average, and was about as often too wide as too narrow.", "r²SCAN+U can choose the wrong magnetic order, or give one to a crystal that really has none."], "caution": "The crystal's structure or ground state is in some doubt; see the notes after the results.", "structure": {"cell": {"a": 8.058}, "sites": [["Ba", "8c", 0.25, 0.25, 0.25], ["Mn", "4a", 0, 0, 0], ["Hf", "4b", 0.5, 0.5, 0.5], ["O", "24e", 0.2409, 0, 0]], "relaxed_in": "r²SCAN+U (U = 1.7 eV on Mn)", "starting_structure": "a calculated one from the Alexandria database"}, "values": {"filled_shells": {"Ba 5p": {"electrons_per_atom": 5.9, "centre_eV": -10.06, "lower_mark_eV": -10.5, "upper_mark_eV": -8.2}, "Mn 3d": {"electrons_per_atom": 4.8, "centre_eV": -3.86, "lower_mark_eV": -4.8, "upper_mark_eV": -1.1}, "Hf 5d": {"electrons_per_atom": 1.9, "centre_eV": -2.93, "lower_mark_eV": -6.3, "upper_mark_eV": -1.5}, "O 2p": {"electrons_per_atom": 5.1, "centre_eV": -1.94, "lower_mark_eV": -4.4, "upper_mark_eV": -0.4}}, "shares_within_0.3_eV_of_the_valence_band_top_percent": {"O 2p": 96, "Ba 5d": 2, "Mn 3d": 1, "the rest": 2}, "shares_within_0.3_eV_of_the_conduction_band_bottom_percent": {"Mn 3d": 51, "O 2p": 35, "Hf 5d": 4, "the rest": 9}, "shares_of_the_highest_filled_state_percent": {"O 2p": 99, "the rest": 1}, "shares_of_the_lowest_empty_state_percent": {"Mn 3d": 54, "O 2p": 30, "Hf 5d": 8, "the rest": 9}}, "ground_state": {"method": "r²SCAN+U", "program": "our DFT code", "energy_above_hull_meV_per_atom": 47, "magnetic_order": "antiferromagnetic"}, "notes_on_the_results": {"notes": ["The highest energy at which Ba 5p holds most of the states is −9.70 eV, and the next band begins 4.50 eV above that.", "The remaining notes are on the crystal's structure and ground state.", "In rougher runs, whose k-points may differ, another magnetic order lies only 1.9 meV per Mn above the one that is given, and has a gap in r²SCAN+U that is about 0.4 eV narrower."]}, "run_times": {"this_property": ["Our DFT code, r²SCAN+U single point with density of states, 2 runs (20 atoms, 5×5×5 k-mesh, 12×12×12 k-mesh for the density of states, spin-polarised): 74 s each on 16 vCPUs (AMD EPYC).", "Of these, the runs added for the analysis of the shells (methods run: r²SCAN+U) used 20 vCPU-minutes.", "Of these, the runs added for the analysis of the band edges (methods run: r²SCAN+U) used 20 vCPU-minutes.", "A calculation may also rest on runs that weren't added for it."]}}